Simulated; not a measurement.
{"formula": "Ti3GeN2", "space_group": "P6_3/mmc", "property": "orbital make-up of the electronic states", "method": {"name": "r²SCAN, with Löwdin's projections of the states", "program": "our DFT code", "known_error": "In our tests on 61 crystals, our DFT code and VASP agreed within 0.05 eV on a centre and 1 point on a share nine times in ten, but another choice of orbitals often changes a share by 10 to 60% of itself, and typically moves a centre by 0.1 eV, or by 0.3 for an early metal's d and 0.7 for a metal's p."}, "notes": ["Our DFT code projects the states on free atoms' orbitals, made orthogonal by Löwdin's method, and our own script averages over energy, so counts and shares are approximate.", "A shell's centre is the mean energy of the middle 80% of its filled states, over all its element's atoms, and its marks are the means around their 10% and 90% points. Its count includes its share of the bonds, so a formally empty shell has one too.", "What a shell has below the lowest energy that is counted, as in the 2s bands of N, O and F, is left out, so its count can be short.", "Energies are from the Fermi level, and states are counted down to −12 eV, or −17 for Ge 4s. A shell may have gaps between its marks, so its centre is a mean and needn't be a level. Weight in a distant band can pull a mark far out, and the centre too.", "Densities of states are of both spins, and are converged to about 5%, except beside narrow peaks and in dips. Those at the Fermi level are averaged over about 0.1 eV, so beside a steep edge they take in its tail.", "The rest of the states lies in shells that aren't named, such as most elements' outer s, or in no orbital, as between the atoms. Most metals' empty p shells aren't projected on, so their neighbours' counts and shares take in part of that weight."], "values": {"filled_shells": {"Ti 3d": {"electrons_per_atom": 2.7, "centre_eV": -3.21, "lower_mark_eV": -6.6, "upper_mark_eV": -0.4}, "Ge 4s": {"electrons_per_atom": 1.4, "centre_eV": -9.18, "lower_mark_eV": -11.9, "upper_mark_eV": -4.9}, "Ge 4p": {"electrons_per_atom": 2.9, "centre_eV": -3.8, "lower_mark_eV": -8.2, "upper_mark_eV": -1.8}, "N 2p": {"electrons_per_atom": 4.2, "centre_eV": -5.61, "lower_mark_eV": -7.0, "upper_mark_eV": -4.2}}, "states_at_the_fermi_level_per_eV_per_atom": 0.42, "mean_states_per_eV_per_atom_in_ranges_from_the_fermi_level": {"−1.5 to 0 eV": 0.34, "−0.3 to 0 eV": 0.46, "0 to 0.3 eV": 0.38, "0 to 1.5 eV": 0.69}, "shares_at_the_fermi_level_percent": {"Ti 3d": 82, "Ge 4p": 7, "N 2p": 7, "Ge 4s": 2, "the rest": 3}, "states_at_the_fermi_level_per_eV_per_atom_of_its_element": {"Ti 3d": 0.69, "Ge 4s": 0.04, "Ge 4p": 0.18, "N 2p": 0.088}}, "structure": {"cell": {"a": 2.997, "c": 17.894}, "sites": [["Ti", "2a", 0, 0, 0], ["Ti", "4f", "1/3", "2/3", 0.1341], ["Ge", "2b", 0, 0, 0.25], ["N", "4f", "1/3", "2/3", 0.5685]], "relaxed_in": "r²SCAN", "starting_structure": "a calculated one from the Open Quantum Materials Database"}, "ground_state": {"method": "r²SCAN", "program": "our DFT code", "energy_above_hull_meV_per_atom": 22, "magnetic_order": "none"}, "notes_on_the_results": {"notes": ["Within 1.5 eV of the Fermi level the density of states, per eV and atom and averaged over about 0.1 eV, is highest (0.99) at +0.95 eV. Within 1.5 eV of the Fermi level it is lowest (0.20) at −1.45 eV."]}, "run_times": {"this_property": ["Our DFT code, r²SCAN single point with density of states (12 atoms, 588 k-points, 2,500-point k-mesh for the density of states): 10 s on 16 vCPUs (AMD EPYC)."]}}